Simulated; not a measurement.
{"formula": "YAgOS", "space_group": "R-3m", "property": "effective masses", "method": {"name": "r²SCAN without spin–orbit coupling or phonons, as the bare bands' conductivity masses, averaged over each edge's carriers at 300 K", "program": "The DFT code and BoltzTraP2 26.3.1", "known_error": "In our tests against HSE06 with spin–orbit coupling, r²SCAN's mean masses were 8% off for the electrons of 12 semiconductors and 13% off for the holes of nine, which were mostly too light."}, "notes": ["A carrier's mass is the harmonic mean over directions.", "The distance to the next band is the least at one k-point, among the states within 0.1 eV of the edge.", "The remaining notes are on the crystal's structure and ground state.", "r²SCAN puts Cu's and Ag's filled d levels too high, so such a compound's gap is typically 0.6 to 1.1 eV too narrow, and can close."], "structure": {"cell": {"a": 3.907, "c": 31.575}, "sites": [["Ag", "6c", 0, 0, 0.1931], ["Y", "6c", 0, 0, 0.3775], ["O", "6c", 0, 0, 0.3067], ["S", "6c", 0, 0, 0.1013]], "relaxed_in": "r²SCAN", "starting_structure": "a calculated one from the Alexandria database"}, "values": {"electron_mass_mₑ": 0.49, "electron_masses_by_direction_mₑ": {"in the ab plane": 0.5, "along c": 0.47}, "electron_density_of_states_mass_mₑ": 0.47, "effective_density_of_conduction_states_at_300_K_per_cm3": 8e+18, "conduction_bottom_at": "Γ", "distance_to_the_next_conduction_band_eV": 2.12, "hole_mass_mₑ": 1.5, "hole_masses_by_direction_mₑ": {"in the ab plane": 1.1, "along c": 6.4}, "hole_density_of_states_mass_mₑ": 3.2, "effective_density_of_valence_states_at_300_K_per_cm3": 1.4e+20, "valence_top_at": "Γ", "distance_to_the_next_valence_band_eV": 0.0}, "ground_state": {"method": "r²SCAN", "program": "dft", "energy_above_hull_meV_per_atom": 69, "magnetic_order": "none"}, "notes_on_the_results": {"notes": ["Two bands meet at the valence top, to within 5 meV."]}, "run_times": {"this_property": ["r²SCAN single point with band energies, 4 runs (8 atoms, 100 k-points): from 7 s (bands at 49 k-points) to 15 s (bands at 83 k-points) on 4 vCPUs, summing to 45 s.", "r²SCAN single point with band energies, 2 runs (8 atoms, 100 k-points, bands at 320 k-points): 6 to 9 s each on 16 vCPUs.", "BoltzTraP2, band interpolation and Boltzmann transport (8 atoms, 5 bands, 323 irreducible k-points): 25 s on 4 vCPUs (AMD EPYC).", "Together these used 8.7 vCPU-minutes."]}}